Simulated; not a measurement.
{"formula": "LiTi3N4", "space_group": "Cmmm", "property": "electric field gradients and quadrupole couplings", "method": {"name": "r²SCAN", "program": "dft", "known_error": "In our tests on 74 crystals, 83 quadrupole couplings of various elements lay typically 10% from the measured ones, and within 25% four times in five, though small ones can be far off."}, "notes": ["The gradients are for atoms at rest. Vzz is the tensor's principal value of largest size. A coupling is the size of eQVzz/h, for the isotope's tabulated quadrupole moment Q (Stone, IAEA, INDC(NDS)-0833, 2021). A site's number counts its element's sites in the structure's order."], "caution": "Some of these results are doubtful; see the notes after them.", "structure": {"cell": {"a": 5.987, "b": 8.313, "c": 2.979}, "sites": [["Li", "2a", 0, 0, 0], ["Ti", "2b", 0.5, 0, 0], ["Ti", "4f", 0.25, 0.25, 0.5], ["N", "4h", 0.2647, 0, 0.5], ["N", "4i", 0, 0.2528, 0]], "relaxed_in": "r²SCAN", "starting_structure": "a calculated one from the Alexandria database"}, "values": {"sites": {"Li": {"Vzz_1e21_V_per_m2": -0.03}, "Ti1": {"Vzz_1e21_V_per_m2": 0.5, "asymmetry": 0.18, "isotope": "49Ti", "quadrupole_coupling_size_MHz": 2.98, "highest_NQR_line_MHz": 0.637}, "Ti2": {"Vzz_1e21_V_per_m2": -1.61, "asymmetry": 0.15, "isotope": "49Ti", "quadrupole_coupling_size_MHz": 9.6, "highest_NQR_line_MHz": 2.05}, "N1": {"Vzz_1e21_V_per_m2": 0.39, "asymmetry": 0.18, "Vzz_axis": "along b (towards a neighbouring Ti)", "isotope": "14N", "quadrupole_coupling_size_MHz": 0.194, "highest_NQR_line_MHz": 0.154}, "N2": {"Vzz_1e21_V_per_m2": -0.96, "asymmetry": 0.04, "Vzz_axis": "along b (along its bonds to Li and Ti)", "isotope": "14N", "quadrupole_coupling_size_MHz": 0.473, "highest_NQR_line_MHz": 0.36}}}, "ground_state": {"method": "r²SCAN", "program": "dft", "energy_above_hull_meV_per_atom": 17, "magnetic_order": "none"}, "notes_on_the_results": {"notes": ["By Löwdin's projections, N1's p orbital along the axis of Vzz holds 1.42 electrons, and the two across it 1.45 each on average; N2's p orbital along the axis of Vzz holds 1.47 electrons, and the two across it 1.42 each on average. These counts move charge from anions to cations, so they compare only between sites with like neighbours, and to about 0.03 electron. In our tests an imbalance of under 0.2 electron followed the gradient poorly.", "At Li, Ti1 and Ti2, a coarser mesh of k-points may change the gradient by up to a quarter, or by 0.04 × 10²¹ V/m² where it is small.", "At Li the asymmetry comes out as 0.08, and 7Li's coupling and highest NQR line as 0.027 and 0.013 MHz. Only Vzz is given as a value, and it shows only that the gradient is near zero, since in a metal so small a one may be mostly the k-mesh's noise.", "The remaining notes are on the crystal's structure and ground state.", "The crystal lies 17 meV per atom above another structure of this formula, one from our own calculations in space group C2/m."]}, "run_times": {"this_property": ["r²SCAN single point with electric field gradients, 2 runs (8 atoms): 11 s (2,662 k-points) and 16 s (5,632 k-points) on 16 vCPUs (Intel Xeon).", "r²SCAN single point (8 atoms, 1,152 k-points): 40 s on 4 vCPUs (Intel Xeon).", "Together these used 9.9 vCPU-minutes."]}}